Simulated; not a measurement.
{"material": "amorphous Sc₁O₀.₉₁N₀.₃₉ on monolayer WSe₂", "family": "amorphous insulators on monolayer channels", "design": {"channel": "WSe2", "host": "Sc", "guest": null, "share": 0.1, "nitrogen": 0.3}, "what": "one periodic stack of amorphous Sc₁O₀.₉₁N₀.₃₉ and monolayer WSe₂, with two interfaces", "formula": "Sc57W12H8N23O55Se24", "method": "A stack is periodic, with one perfect trigonal prismatic sheet of 12 formula units between the two faces of a film of the insulator. The film was melted and quenched alone by the learned potential PET-MAD, with every mass set to 25 u, and four hydrogens on each face, which extra anions balance (two H₂O in an oxide). Restraints kept it within 21 Å, the anions apart, and each hydrogen on an anion near its face. That potential, with D3's dispersion, laid the sheet on the film and set the stack's height. Then r²SCAN+rVV10 relaxed its atoms for up to about eight steps at Γ, and r²SCAN at one other k-point lined up the sheet and the film's middle by the potentials at their atoms. The insulator's edges are medians over 6 cells of the glass alone, which PET-MAD quenched and r²SCAN relaxed. They are from PBE0 with 1/ε∞ of exact exchange, in one snapshot of PET-MAD's zero-point and 300 K vibrations. The sheet is cut from the 2H crystal, as r²SCAN+rVV10 relaxes that. Its edges are the free sheet's in HSE06, each moved as spin–orbit coupling moves r²SCAN's. The code is our DFT code, but for the crystal, the spin–orbit shifts and the glass's ε∞, which are VASP's.", "check_against_measurements": {"summary": "This method failed its check, against 20 barriers for holes by photoemission on MoS₂ and WS₂ of one or more layers. A change of insulator was 1.31 eV off (root mean square), where 0.5 was allowed and predicting no change gives 1.28. The values were 1.0 eV off, and the worst, one each of TiO₂ and ZnO, 2.5 eV. Three changes of channel on silica were 0.95 eV off, against 0.57. Six conduction edges by internal photoemission were from 0.4 eV too low to 1.4 eV too high. These figures are from before hydrogen was tethered to the anions in the melt. The channel's gap, which the barrier for electrons subtracts, is unchecked, as are the density, the permittivity and the bonds.", "properties": {}}, "caveats": ["The barriers rest on the dipoles of the film's faces, which the potential and the assumed amount of hydrogen set, and the standard errors leave that out. The potential feels no long-range field, and nothing keeps a film unpolarised. So a stack's barriers are for the film's middle, between faces whose own can differ by 2 eV. An insulator that is grown on a sheet may meet it quite differently, and its screening of the sheet's gap isn't included.", "A stack has a gap if r²SCAN gives it over 0.3 eV at its one k-point. The others are averaged in, and the mean is unsound if they are the majority.", "By our own rule, a cell is partly crystallised if its cations' strongest Bragg peak is over half a perfect crystal's. Glassy ones have 0.15 to 0.4 of it, and some lie between.", "The hybrid's gaps of these glasses can miss those of real films by about 2 eV either way. Silica's is 9.9 eV against a measured 8.9 (Afanas'ev and Stesmans, 2000).", "The quick quench leaves defects in some films, such as molecules of water, or silicon with under four anions."], "this_stack": {"electron_barrier_ev": 1.885, "hole_barrier_ev": 0.32, "r2scan_gap_at_one_k_point_ev": 1.144}, "mean_of_all_stacks": {"electron_barrier_ev": 1.882, "hole_barrier_ev": 0.324, "percent_with_a_gap": 100.0}, "partly_crystallised": false, "strongest_bragg_peak_of_the_cations": 0.253, "closest_pair_across_without_hydrogen": {"atoms": "Se–O", "angstrom": 2.75}, "hydrogens_on_no_anion": 0, "quench_ps": 14.4, "structure_from_learned_potential": {"lattice_angstrom": [[11.424, 0.0, 0.0], [-5.712, 9.894, 0.0], [0.0, 0.0, 24.065]], "sites_fractional": [["W", 0.1661, 0.6745, 0.0719], ["Se", 0.8334, 0.3428, 0.0033], ["Se", 0.8348, 0.3422, 0.1424], ["W", 0.33, 0.0055, 0.0728], ["Se", 0.9984, 0.6742, 0.0035], ["Se", 0.0011, 0.6749, 0.142], ["W", 0.166, 0.1745, 0.0727], ["Se", 0.8326, 0.84, 0.0037], ["Se", 0.832, 0.8407, 0.1413], ["W", 0.3323, 0.5068, 0.0723], ["Se", 0.0011, 0.1755, 0.0027], ["Se", 0.0002, 0.1763, 0.1411], ["W", 0.4985, 0.8404, 0.0722], ["Se", 0.167, 0.5077, 0.0027], ["Se", 0.1665, 0.5085, 0.1413], ["W", 0.5006, 0.3439, 0.0738], ["Se", 0.1644, 0.0071, 0.0041], ["Se", 0.1657, 0.0079, 0.1425], ["W", 0.6658, 0.6737, 0.0733], ["Se", 0.3343, 0.341, 0.0033], ["Se", 0.3319, 0.3408, 0.1417], ["W", 0.8357, 0.009, 0.072], ["Se", 0.4999, 0.6742, 0.0037], ["Se", 0.498, 0.6733, 0.1411], ["W", 0.6698, 0.1769, 0.0729], ["Se", 0.3328, 0.8412, 0.0028], ["Se", 0.3318, 0.8403, 0.1406], ["W", 0.8331, 0.5083, 0.0736], ["Se", 0.4991, 0.1751, 0.0063], ["Se", 0.4996, 0.1735, 0.1417], ["W", 0.9996, 0.8411, 0.0731], ["Se", 0.6669, 0.5095, 0.0052], ["Se", 0.6668, 0.5087, 0.1435], ["W", 0.0, 0.342, 0.0721], ["Se", 0.6679, 0.0082, 0.0037], ["Se", 0.6681, 0.0082, 0.14], ["Sc", 0.3312, 0.9159, 0.5833], ["N", 0.6969, 0.7731, 0.4278], ["O", 0.3913, 0.7733, 0.5739], ["Sc", 0.2195, 0.3828, 0.7636], ["O", 0.941, 0.2783, 0.6272], ["O", 0.1106, 0.4345, 0.8237], ["Sc", 0.6857, 0.9111, 0.2501], ["Sc", 0.5988, 0.5725, 0.3199], ["O", 0.2193, 0.5519, 0.3063], ["N", 0.8222, 0.3463, 0.3383], ["O", 0.0531, 0.9606, 0.8219], ["O", 0.4123, 0.6139, 0.4888], ["O", 0.2582, 0.2, 0.3605], ["O", 0.6119, 0.75, 0.2983], ["O", 0.9066, 0.7885, 0.5966], ["Sc", 0.7978, 0.4906, 0.8476], ["Sc", 0.1654, 0.6207, 0.7933], ["O", 0.2673, 0.3072, 0.6852], ["Sc", 0.8206, 0.8007, 0.6671], ["N", 0.0559, 0.1236, 0.6138], ["Sc", 0.0226, 0.7069, 0.6206], ["Sc", 0.8634, 0.7816, 0.3917], ["O", 0.9549, 0.9272, 0.7233], ["O", 0.9375, 0.9852, 0.3824], ["O", 0.0999, 0.6082, 0.3888], ["O", 0.876, 0.1255, 0.843], ["Sc", 0.406, 0.6696, 0.2825], ["N", 0.6863, 0.0206, 0.3169], ["O", 0.7605, 0.9431, 0.6553], ["Sc", 0.9066, 0.1089, 0.3318], ["N", 0.8795, 0.5049, 0.6266], ["Sc", 0.0795, 0.7315, 0.4503], ["O", 0.0469, 0.4712, 0.4971], ["Sc", 0.4552, 0.2581, 0.3998], ["Sc", 0.6881, 0.4696, 0.5912], ["O", 0.6747, 0.5954, 0.6632], ["O", 0.8808, 0.1869, 0.4106], ["Sc", 0.1767, 0.7442, 0.3243], ["O", 0.8735, 0.6014, 0.4286], ["Sc", 0.2494, 0.3711, 0.3371], ["N", 0.6088, 0.9727, 0.4416], ["O", 0.9816, 0.851, 0.4689], ["Sc", 0.4113, 0.9736, 0.4308], ["N", 0.7555, 0.2815, 0.8464], ["O", 0.5395, 0.0192, 0.8898], ["Sc", 0.2192, 0.63, 0.5326], ["O", 0.3829, 0.5279, 0.6223], ["Sc", 0.6728, 0.1517, 0.5], ["Sc", 0.3599, 0.9181, 0.7129], ["O", 0.9983, 0.5942, 0.2897], ["Sc", 0.7002, 0.4409, 0.4669], ["Sc", 0.5396, 0.8276, 0.5113], ["N", 0.1668, 0.5188, 0.7182], ["O", 0.8665, 0.1987, 0.5233], ["Sc", 0.3835, 0.9203, 0.8385], ["Sc", 0.6306, 0.9427, 0.714], ["N", 0.443, 0.7855, 0.7123], ["O", 0.308, 0.0876, 0.4604], ["Sc", 0.9113, 0.0034, 0.7944], ["Sc", 0.4969, 0.709, 0.7903], ["Sc", 0.1652, 0.3522, 0.6213], ["O", 0.2697, 0.9035, 0.2709], ["Sc", 0.4746, 0.4693, 0.6816], ["Sc", 0.2877, 0.6237, 0.4045], ["N", 0.9034, 0.9856, 0.2614], ["O", 0.4505, 0.3601, 0.4759], ["O", 0.0287, 0.1972, 0.7506], ["N", 0.4679, 0.2133, 0.8182], ["O", 0.2217, 0.3352, 0.5429], ["Sc", 0.26, 0.0343, 0.3214], ["O", 0.6231, 0.4115, 0.8938], ["Sc", 0.4543, 0.2035, 0.5214], ["O", 0.0627, 0.2795, 0.3067], ["O", 0.4358, 0.5189, 0.7556], ["N", 0.7095, 0.337, 0.539], ["Sc", 0.4285, 0.4694, 0.5467], ["O", 0.3509, 0.7305, 0.8317], ["Sc", 0.1201, 0.0279, 0.4252], ["Sc", 0.9335, 0.2957, 0.7999], ["Sc", 0.3081, 0.6553, 0.6568], ["O", 0.4844, 0.8386, 0.2369], ["O", 0.1293, 0.7465, 0.543], ["Sc", 0.0249, 0.428, 0.3384], ["N", 0.6864, 0.4825, 0.785], ["Sc", 0.7757, 0.5141, 0.7101], ["O", 0.4122, 0.4677, 0.272], ["N", 0.6594, 0.5715, 0.5226], ["N", 0.5208, 0.6072, 0.8641], ["Sc", 0.1557, 0.1323, 0.5466], ["Sc", 0.8235, 0.0051, 0.4558], ["Sc", 0.2635, 0.115, 0.8099], ["O", 0.9914, 0.6318, 0.8154], ["Sc", 0.6875, 0.1754, 0.3738], ["O", 0.2835, 0.2936, 0.8184], ["Sc", 0.9814, 0.4319, 0.678], ["N", 0.1437, 0.8786, 0.3776], ["O", 0.939, 0.7039, 0.7021], ["N", 0.5974, 0.2266, 0.4421], ["O", 0.4516, 0.0412, 0.6466], ["O", 0.8379, 0.3587, 0.7372], ["N", 0.6112, 0.4602, 0.3826], ["Sc", 0.0337, 0.807, 0.7734], ["Sc", 0.8616, 0.0766, 0.5947], ["O", 0.2604, 0.0731, 0.7176], ["N", 0.5503, 0.0382, 0.7683], ["O", 0.4781, 0.0278, 0.524], ["N", 0.4511, 0.0941, 0.3502], ["Sc", 0.6162, 0.2483, 0.7637], ["O", 0.2895, 0.0126, 0.881], ["Sc", 0.1024, 0.107, 0.6944], ["O", 0.5643, 0.3271, 0.6923], ["Sc", 0.8093, 0.7731, 0.5229], ["Sc", 0.3969, 0.1796, 0.654], ["Sc", 0.5948, 0.8491, 0.3738], ["O", 0.4329, 0.5708, 0.3699], ["Sc", 0.5026, 0.4208, 0.8266], ["N", 0.6922, 0.8862, 0.7856], ["Sc", 0.8241, 0.5184, 0.35], ["Sc", 0.5441, 0.5728, 0.4401], ["O", 0.1662, 0.4094, 0.4041], ["O", 0.4741, 0.3443, 0.5929], ["O", 0.2205, 0.7928, 0.6521], ["O", 0.226, 0.8443, 0.7783], ["Sc", 0.6758, 0.0358, 0.8349], ["N", 0.7425, 0.9115, 0.5336], ["O", 0.1374, 0.5197, 0.6029], ["O", 0.045, 0.1202, 0.4782], ["N", 0.395, 0.7997, 0.3493], ["Sc", 0.0397, 0.3007, 0.4668], ["O", 0.2903, 0.768, 0.4603], ["Sc", 0.9105, 0.3882, 0.5622], ["O", 0.2936, 0.0837, 0.577], ["O", 0.8015, 0.6731, 0.3191], ["Sc", 0.466, 0.9615, 0.2934], ["Sc", 0.5528, 0.2121, 0.889], ["H", 0.3967, 0.4286, 0.235], ["H", 0.9754, 0.5889, 0.2509], ["H", 0.9091, 0.9005, 0.2688], ["H", 0.9692, 0.0377, 0.2302], ["H", 0.7897, 0.2658, 0.8838], ["H", 0.4424, 0.5902, 0.8896], ["H", 0.2073, 0.9609, 0.9018], ["H", 0.6049, 0.6572, 0.8883]]}, "structure_after_r2scan": {"lattice_angstrom": [[11.424, 0.0, 0.0], [-5.712, 9.894, 0.0], [0.0, 0.0, 24.065]], "sites_fractional": [["W", 0.1407, 0.6731, 0.0703], ["Se", 0.8061, 0.3407, 0.001], ["Se", 0.8075, 0.3404, 0.1404], ["W", 0.3042, 0.0029, 0.071], ["Se", 0.9721, 0.6727, 0.0014], ["Se", 0.9737, 0.6722, 0.1401], ["W", 0.1397, 0.172, 0.0706], ["Se", 0.8057, 0.8387, 0.0015], ["Se", 0.8041, 0.8372, 0.1402], ["W", 0.3044, 0.5043, 0.0699], ["Se", 0.9737, 0.1725, 0.0007], ["Se", 0.9745, 0.1752, 0.1399], ["W", 0.4722, 0.8395, 0.0712], ["Se", 0.1392, 0.5061, 0.0003], ["Se", 0.1391, 0.5057, 0.1398], ["W", 0.4738, 0.3418, 0.0713], ["Se", 0.1383, 0.0045, 0.0016], ["Se", 0.1396, 0.0054, 0.1407], ["W", 0.6381, 0.6715, 0.0713], ["Se", 0.3067, 0.3386, 0.0007], ["Se", 0.3054, 0.3391, 0.1399], ["W", 0.8087, 0.0069, 0.071], ["Se", 0.4723, 0.6734, 0.0016], ["Se", 0.4693, 0.6696, 0.1395], ["W", 0.642, 0.1739, 0.0709], ["Se", 0.3071, 0.8393, 0.0006], ["Se", 0.3058, 0.8381, 0.1407], ["W", 0.8046, 0.506, 0.071], ["Se", 0.4718, 0.1726, 0.0033], ["Se", 0.4728, 0.172, 0.14], ["W", 0.9724, 0.8392, 0.0712], ["Se", 0.6388, 0.5081, 0.0019], ["Se", 0.6395, 0.5064, 0.1415], ["W", 0.973, 0.3397, 0.0701], ["Se", 0.6418, 0.0056, 0.0023], ["Se", 0.6418, 0.0075, 0.1396], ["Sc", 0.3377, 0.9176, 0.584], ["N", 0.7093, 0.7744, 0.4274], ["O", 0.3964, 0.7726, 0.5757], ["Sc", 0.2259, 0.3857, 0.7645], ["O", 0.9472, 0.2778, 0.6277], ["O", 0.1158, 0.437, 0.8243], ["Sc", 0.6925, 0.9099, 0.2503], ["Sc", 0.6062, 0.5738, 0.3213], ["O", 0.2259, 0.5474, 0.305], ["N", 0.8304, 0.3451, 0.3391], ["O", 0.0584, 0.962, 0.8234], ["O", 0.4202, 0.6158, 0.4889], ["O", 0.2678, 0.1999, 0.3607], ["O", 0.6205, 0.7501, 0.2974], ["O", 0.9124, 0.7885, 0.5959], ["Sc", 0.808, 0.4951, 0.8461], ["Sc", 0.171, 0.6241, 0.7939], ["O", 0.2718, 0.308, 0.6863], ["Sc", 0.8275, 0.8011, 0.6667], ["N", 0.0632, 0.1234, 0.6148], ["Sc", 0.0295, 0.708, 0.6209], ["Sc", 0.875, 0.7829, 0.3914], ["O", 0.9599, 0.9277, 0.7248], ["O", 0.9509, 0.9857, 0.3815], ["O", 0.1125, 0.6083, 0.39], ["O", 0.8799, 0.1269, 0.8438], ["Sc", 0.4127, 0.6689, 0.2842], ["N", 0.6943, 0.018, 0.3171], ["O", 0.7692, 0.945, 0.6567], ["Sc", 0.9159, 0.1071, 0.3324], ["N", 0.8847, 0.5047, 0.6272], ["Sc", 0.0888, 0.7311, 0.4511], ["O", 0.0554, 0.4706, 0.4976], ["Sc", 0.4637, 0.2587, 0.4013], ["Sc", 0.6949, 0.4729, 0.5911], ["O", 0.6801, 0.5956, 0.6634], ["O", 0.8917, 0.1861, 0.4097], ["Sc", 0.186, 0.7437, 0.3251], ["O", 0.8845, 0.602, 0.4278], ["Sc", 0.2573, 0.3705, 0.3373], ["N", 0.618, 0.9741, 0.4409], ["O", 0.992, 0.8507, 0.4684], ["Sc", 0.4155, 0.9702, 0.4299], ["N", 0.7625, 0.2837, 0.8461], ["O", 0.5442, 0.0246, 0.8911], ["Sc", 0.2253, 0.6296, 0.5341], ["O", 0.3865, 0.5274, 0.6227], ["Sc", 0.6796, 0.1512, 0.5006], ["Sc", 0.3674, 0.9202, 0.7136], ["O", 0.005, 0.592, 0.2919], ["Sc", 0.7139, 0.4419, 0.4667], ["Sc", 0.5436, 0.8311, 0.5128], ["N", 0.1732, 0.5209, 0.7189], ["O", 0.8739, 0.1989, 0.523], ["Sc", 0.3866, 0.9252, 0.8396], ["Sc", 0.6377, 0.9441, 0.7151], ["N", 0.4502, 0.7873, 0.7132], ["O", 0.3201, 0.089, 0.4602], ["Sc", 0.9156, 0.0041, 0.7958], ["Sc", 0.5, 0.7098, 0.7915], ["Sc", 0.1707, 0.3526, 0.622], ["O", 0.2789, 0.9042, 0.2716], ["Sc", 0.4792, 0.4698, 0.6821], ["Sc", 0.298, 0.6236, 0.4077], ["N", 0.9103, 0.9866, 0.2581], ["O", 0.4532, 0.3586, 0.4773], ["O", 0.0337, 0.1988, 0.7518], ["N", 0.4734, 0.2101, 0.8229], ["O", 0.2251, 0.3359, 0.5432], ["Sc", 0.2714, 0.0354, 0.3226], ["O", 0.6398, 0.4213, 0.8954], ["Sc", 0.4645, 0.207, 0.5224], ["O", 0.0714, 0.2777, 0.3073], ["O", 0.4418, 0.521, 0.7564], ["N", 0.7142, 0.3363, 0.5398], ["Sc", 0.4319, 0.4695, 0.5468], ["O", 0.3568, 0.7355, 0.8325], ["Sc", 0.1312, 0.0293, 0.4258], ["Sc", 0.9395, 0.2963, 0.7993], ["Sc", 0.315, 0.6578, 0.6574], ["O", 0.4915, 0.8373, 0.2363], ["O", 0.1367, 0.7468, 0.5434], ["Sc", 0.0339, 0.4273, 0.3394], ["N", 0.691, 0.4817, 0.7852], ["Sc", 0.7822, 0.5163, 0.7103], ["O", 0.4222, 0.4676, 0.273], ["N", 0.6678, 0.5722, 0.5212], ["N", 0.5196, 0.603, 0.8664], ["Sc", 0.163, 0.1333, 0.5472], ["Sc", 0.8293, 0.0038, 0.4562], ["Sc", 0.2692, 0.1169, 0.811], ["O", 0.997, 0.6359, 0.8139], ["Sc", 0.6968, 0.1735, 0.3747], ["O", 0.2928, 0.2969, 0.8187], ["Sc", 0.987, 0.4324, 0.6783], ["N", 0.1597, 0.8793, 0.3796], ["O", 0.9443, 0.7062, 0.7013], ["N", 0.6083, 0.2297, 0.4424], ["O", 0.4563, 0.0436, 0.6473], ["O", 0.8428, 0.3596, 0.7376], ["N", 0.6187, 0.4618, 0.3846], ["Sc", 0.0419, 0.8126, 0.7718], ["Sc", 0.8683, 0.077, 0.5956], ["O", 0.2645, 0.0746, 0.7199], ["N", 0.5561, 0.04, 0.7681], ["O", 0.4864, 0.0249, 0.5246], ["N", 0.4618, 0.0944, 0.3505], ["Sc", 0.6212, 0.2494, 0.7642], ["O", 0.2746, 0.995, 0.8812], ["Sc", 0.1068, 0.1085, 0.6962], ["O", 0.5649, 0.3264, 0.6944], ["Sc", 0.8174, 0.7737, 0.5221], ["Sc", 0.3997, 0.1806, 0.655], ["Sc", 0.602, 0.8459, 0.3744], ["O", 0.4458, 0.5796, 0.3705], ["Sc", 0.5088, 0.4226, 0.8277], ["N", 0.6959, 0.8876, 0.7875], ["Sc", 0.8288, 0.516, 0.3501], ["Sc", 0.5549, 0.5735, 0.4415], ["O", 0.1758, 0.4091, 0.4045], ["O", 0.4811, 0.3477, 0.5939], ["O", 0.2275, 0.7945, 0.653], ["O", 0.2326, 0.8473, 0.7782], ["Sc", 0.6797, 0.0382, 0.8353], ["N", 0.7477, 0.9119, 0.534], ["O", 0.1396, 0.5203, 0.6042], ["O", 0.0515, 0.1174, 0.4788], ["N", 0.4005, 0.7984, 0.35], ["Sc", 0.0483, 0.2991, 0.4677], ["O", 0.3011, 0.7689, 0.4622], ["Sc", 0.918, 0.3877, 0.5628], ["O", 0.3023, 0.0864, 0.577], ["O", 0.8085, 0.6717, 0.319], ["Sc", 0.474, 0.9608, 0.294], ["Sc", 0.5712, 0.2213, 0.8909], ["H", 0.4057, 0.4272, 0.2365], ["H", 0.9797, 0.5878, 0.2535], ["H", 0.9177, 0.9025, 0.2657], ["H", 0.9875, 0.0466, 0.2323], ["H", 0.8022, 0.2697, 0.8823], ["H", 0.4374, 0.587, 0.8889], ["H", 0.1777, 0.9398, 0.8858], ["H", 0.5996, 0.6527, 0.8926]]}, "definitions": "The barrier for holes is the channel's valence edge less the insulator's, and that for electrons is the insulator's conduction edge less the channel's. By our own rule, the glass's valence edge passes over one filled level for every 20 anions, which in oxides usually puts it 0.2 to 0.7 eV under the highest, and with nitrogen can put it further. Its conduction edge passes over up to as many empty levels that are spread over fewer than ten atoms.", "run_times": ["r²SCAN and HSE06 on the channel in our DFT code, 2 runs (3 to 12 atoms): 24 to 45 s each on 16 vCPUs (AMD EPYC, Intel Xeon).", "melt, quench and vibrations of the glass with PET-MAD, 6 runs (106 atoms): 2,208 to 2,354 s each on 4 vCPUs (AMD EPYC).", "r²SCAN relaxation of the glass in our DFT code, 6 runs (106 atoms): 88 to 335 s each on 16 vCPUs (AMD EPYC, Intel Xeon).", "levels of the glass in our DFT code, once with HSE06 and twice with dielectric-dependent PBE0, 6 runs (106 atoms): 229 to 548 s each on 16 vCPUs (AMD EPYC, Intel Xeon).", "melt and quench of the film with PET-MAD, 16 runs (143 atoms): 2,053 to 2,684 s each on 4 vCPUs (AMD EPYC).", "relaxation of the sheet on the film with PET-MAD and D3, 16 runs (179 atoms): 189 to 720 s each on 4 vCPUs (AMD EPYC).", "r²SCAN+rVV10 relaxation of the stack in our DFT code, 16 runs (179 atoms): 80 to 306 s each on 16 vCPUs (AMD EPYC, Intel Xeon)."]}